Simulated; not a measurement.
{"material": "P4/mmm MnPt(101) on P-31m Ta₂N(10-10)", "family": "joints between two conductors", "design": {"substrate": "Ta2N", "film": "MnPt", "fit": 1}, "method": "One abrupt interface between two stoichiometric slabs in vacuum, at 0 K, with the film strained to the substrate. Indices are on the axes of each space group's standard setting. Each crystal was relaxed beforehand in r²SCAN+rVV10 in VASP. The learned potential PET-MAD ranked its faces and endings, and with D3 chose the arrangement, and but for magnetic metals and some other magnets set the film's thinning and inner displacements and each slab's far face, which DFT holds as they are. r²SCAN+rVV10 in our DFT code (PAW, 480 eV, dipole correction) relaxed up to 6 Å on each side of the interface, and the same atoms of each slab alone, for up to three pairs of endings. The values are those of the pair with the highest work of separation less the cost of its two cuts, which is the potential's less what the bare slabs gain in DFT.", "check_against_measurements": {"summary": "The works were compared with published values for 30 pairs. The 6 pairs of solid elements, whose values rest on estimated surface energies, were 0.27 J/m² off (root mean square), but the 24 of a metal on a carbide, nitride or boride, mostly measured as liquid drops and then raised by 28% (the median by which the solid metals' calculated surface energies exceed their liquids' measured surface tensions), were 1.3 J/m² too high on average, and their differences hardly beat predicting none (1.15 against 1.26 J/m²). The work functions of 41 faces, nearly all of elements, were 0.31 eV off, and 0.11 eV too low on average. Works between other compounds, and the distance, are unchecked. About a fifth of the library was added after this comparison: most of its magnets, ordered alloys and semimetals, every crystal of over 24 atoms, and those with Pr, Nd or a noble gas.", "properties": {"work of separation": {"bar": "missed, with an error in a change of 1.18 J/m², against a bar of 0.45 and 1.44 for predicting no change", "least_change_taken_as_resolved": "1.45 J/m²"}, "contact potential": {"bar": "missed, with an error in a change of 0.41 eV, against a bar of 0.30 and 0.82 for predicting no change", "least_change_taken_as_resolved": "0.45 eV"}}}, "warnings": ["r²SCAN often makes a magnetic metal's moments too large, as it may MnPt's.", "Nothing tests how far the two crystals would react in time, or whether this interface could be grown. Other faces, endings or oxygen contents can give very different values."], "substrate": {"formula": "Ta2N", "space_group": "P-31m", "lattice_lengths_A": [5.279, 5.279, 4.923], "face": "(10-10)", "cells_in_the_ending": 1, "outer_planes_before_relaxing": "Ta₂N, Ta₂N at 1.5 Å", "on_the_relaxed_bare_face": "each element's outermost atom lies at a depth of 0.0 Å for N and 0.1 Å for Ta", "bare_work_function_eV": 4.26}, "film": {"formula": "MnPt", "space_group": "P4/mmm", "lattice_lengths_A": [2.826, 2.826, 3.649], "face": "(101)", "cells_in_the_ending": 1, "outer_planes_before_relaxing": "Mn₂Pt₂, Mn₂Pt₂ at 2.2 Å", "on_the_relaxed_bare_face": "each element's outermost atom lies at a depth of 0.0 Å for Mn and 0.1 Å for Pt", "note": "The lattice lengths are the unstrained crystal's, and the bare levels the strained film's.", "bare_work_function_eV": 5.01}, "fit": "2 cells of MnPt(101) on 2 of Ta₂N(10-10), with [1-1-1] along [1-210], in 52.0 Å² and 102 atoms; the film is strained by +3.3% and −3.5% in the plane and +0.1% along its normal", "values": {"work_of_separation_J_per_m2": 3.78, "shortest_distance_across_A": 2.2, "contact_potential_eV": 0.74}, "standard_errors": {}, "definitions": {"work_of_separation_J_per_m2": "The energy to part the interface into two relaxed slabs, with the film still strained.", "shortest_distance_across_A": "The shortest distance between an atom of the substrate and one of the film.", "contact_potential_eV": "The film's work function less the substrate's, on the bare faces that join."}, "search": ["the learned potential PET-MAD, with D3's dispersion, relaxed 32 placings, and has a work of separation of 4.45 J/m² for this one", "Ta₂N ends, before relaxing and in one cell of its face, in Ta₂N, Ta₂N at 1.5 Å", "MnPt ends, before relaxing and in one cell of its face, in Mn₂Pt₂, Mn₂Pt₂ at 2.2 Å", "MnPt's (101) is (111) on the fcc-like axes that are often used for it", "the potential has no spin, and was given V in place of Mn", "in the search, magnetic MnPt kept its bulk's structure throughout"], "other_endings": [], "bonding": "shortest distance across 2.20 Å (Mn–N, the film's atom first); contacts within 1.17 times their covalent radii and 0.7 Å of both atoms' shortest: Mn–N 1.9 per nm² at 2.20 Å, Pt–N 1.9 per nm² at 2.36 Å, Pt–Ta 11.5 per nm² at 2.63–3.05 Å, Mn–Ta 7.7 per nm² at 2.81–2.84 Å", "magnetism": ["bulk MnPt is antiferromagnetic, with 4.0 µB on Mn, which came lowest from 6 collinear starts in VASP's r²SCAN before it was relaxed, by 72 meV for each magnetic atom; longer and non-collinear orders weren't tried, and the real crystal's may differ", "in our DFT code's spheres, which differ from VASP's, its magnetic atoms nearest the interface have 3.7 to 4.0 µB on Mn, against 4.2 µB on Mn at the bare face; inside the slab they have 4.0 µB on Mn", "MnPt's cells are counted as magnetic ones, and its slab's moments needn't cancel", "with spins started as in the bulk, the joined cell has −1.7 µB, and its parts 0.0"], "moments_of_the_structures_atoms_bohr_magnetons": [-0.01, -0.01, -0.03, -0.0, 0.0, -0.01, 0.0, 0.0, -0.0, -0.0, -0.0, -0.0, -0.0, -0.0, 0.0, -0.0, -0.0, 0.0, 0.0, -0.0, 0.0, 0.01, 0.01, -0.0, -0.02, -0.01, 0.01, -0.14, -0.13, -0.02, 0.02, 0.02, -0.01, 0.0, 0.0, -0.01, -0.01, -0.01, 0.0, 0.0, 0.0, 0.0, -0.0, 0.0, 0.0, 0.0, 0.0, 0.0, -0.01, -0.0, 0.0, 0.01, 0.02, -0.01, 4.14, -0.03, -4.14, 0.03, 4.01, -0.02, -4.01, 0.02, 3.99, -0.04, -3.99, 0.03, 3.97, -0.04, -3.97, 0.03, 3.96, -0.04, -3.97, 0.04, 3.85, -0.03, -3.99, 0.02, 4.14, -0.03, -4.14, 0.03, 4.01, -0.02, -4.01, 0.02, 3.99, -0.03, -3.99, 0.03, 3.98, -0.03, -3.98, 0.04, 3.96, -0.02, -3.95, 0.01, 3.71, -0.04, -3.97, 0.07], "structure": {"cell_A": [[0.0, 5.279, 0.0], [-9.846, 0.0, 0.0], [0.0, 0.0, 40.32]], "symbols": "Ta Ta N Ta Ta N Ta Ta N Ta Ta N Ta Ta N Ta Ta N Ta Ta N Ta Ta N Ta Ta N Ta Ta N Ta Ta N Ta Ta N Ta Ta N Ta Ta N Ta Ta N Ta Ta N Ta Ta N Ta Ta N Mn Pt Mn Pt Mn Pt Mn Pt Mn Pt Mn Pt Mn Pt Mn Pt Mn Pt Mn Pt Mn Pt Mn Pt Mn Pt Mn Pt Mn Pt Mn Pt Mn Pt Mn Pt Mn Pt Mn Pt Mn Pt Mn Pt Mn Pt Mn Pt", "substrate_atoms": 54, "positions_from_the_learned_potential_A": [[-3.5, 4.35, 7.52], [-1.43, 0.93, 7.53], [-2.46, 2.64, 7.38], [-1.21, 3.54, 8.9], [-3.71, 1.74, 8.91], [-4.92, 0.0, 8.84], [-1.22, 0.86, 10.43], [-3.71, 4.42, 10.43], [-2.46, 2.64, 10.43], [-3.7, 1.77, 11.96], [-1.22, 3.51, 11.96], [-2.46, 5.28, 11.96], [-1.21, 0.88, 13.48], [-3.71, 4.4, 13.48], [-4.92, 2.64, 13.48], [-1.23, 3.52, 15.0], [-3.7, 1.76, 15.0], [-2.46, 0.0, 15.01], [-3.73, 4.4, 16.52], [-1.2, 0.88, 16.52], [-2.46, 2.64, 16.53], [-1.16, 3.54, 18.02], [-3.76, 1.74, 18.02], [-4.94, 5.26, 18.15], [-1.38, 0.94, 19.53], [-3.54, 4.34, 19.54], [-2.46, 2.63, 19.36], [-8.42, 4.35, 7.52], [-6.36, 0.93, 7.53], [-7.39, 2.64, 7.38], [-6.13, 3.54, 8.9], [-8.64, 1.74, 8.91], [-0.0, 0.0, 8.84], [-6.14, 0.86, 10.43], [-8.64, 4.42, 10.43], [-7.38, 2.64, 10.43], [-8.63, 1.77, 11.96], [-6.14, 3.51, 11.96], [-7.38, 5.28, 11.96], [-6.14, 0.88, 13.48], [-8.63, 4.4, 13.48], [0.0, 2.64, 13.48], [-6.14, 3.51, 15.02], [-8.63, 1.76, 15.02], [-7.38, 0.0, 15.0], [-8.63, 4.41, 16.53], [-6.15, 0.87, 16.53], [-7.38, 2.64, 16.56], [-6.14, 3.52, 18.08], [-8.63, 1.76, 18.07], [-9.83, 0.02, 18.14], [-6.26, 0.95, 19.55], [-8.52, 4.34, 19.54], [-7.39, 2.64, 19.59], [-9.53, 4.47, 32.94], [-2.14, 3.15, 32.94], [-2.14, 0.51, 32.94], [-9.53, 1.83, 32.94], [-1.22, 2.0, 30.71], [-8.6, 3.32, 30.71], [-8.6, 0.68, 30.71], [-1.22, 4.64, 30.71], [-7.68, 2.16, 28.47], [-0.3, 0.84, 28.47], [-0.3, 3.48, 28.47], [-7.68, 4.8, 28.47], [-9.22, 4.97, 26.23], [-1.84, 3.65, 26.23], [-1.84, 1.01, 26.23], [-9.22, 2.33, 26.23], [-0.91, 2.49, 24.0], [-8.3, 3.81, 24.0], [-8.3, 1.17, 24.0], [-0.91, 5.13, 24.0], [-2.45, 0.01, 21.76], [-9.84, 1.33, 21.76], [-9.84, 3.97, 21.76], [-2.45, 2.65, 21.76], [-4.6, 1.83, 32.94], [-7.06, 0.51, 32.94], [-7.06, 3.15, 32.94], [-4.6, 4.47, 32.94], [-6.14, 4.64, 30.71], [-3.68, 0.68, 30.71], [-3.68, 3.32, 30.71], [-6.14, 2.0, 30.71], [-2.76, 4.8, 28.47], [-5.22, 3.48, 28.47], [-5.22, 0.84, 28.47], [-2.76, 2.16, 28.47], [-4.3, 2.33, 26.23], [-6.76, 1.01, 26.23], [-6.76, 3.65, 26.23], [-4.3, 4.97, 26.23], [-5.84, 5.13, 24.0], [-3.37, 1.17, 24.0], [-3.37, 3.81, 24.0], [-5.84, 2.49, 24.0], [-7.37, 2.65, 21.76], [-4.91, 3.97, 21.76], [-4.91, 1.33, 21.76], [-7.37, 0.01, 21.76]], "relaxed_positions_A": [[-3.5, 4.35, 7.52], [-1.43, 0.93, 7.53], [-2.46, 2.64, 7.38], [-1.21, 3.54, 8.9], [-3.71, 1.74, 8.91], [-4.92, 0.0, 8.84], [-1.22, 0.86, 10.43], [-3.71, 4.42, 10.43], [-2.46, 2.64, 10.43], [-3.7, 1.77, 11.96], [-1.22, 3.51, 11.96], [-2.46, 5.28, 11.96], [-1.21, 0.88, 13.48], [-3.71, 4.4, 13.48], [-4.92, 2.64, 13.48], [-1.22, 3.52, 15.0], [-3.71, 1.76, 15.0], [-2.46, -0.0, 15.02], [-3.71, 4.39, 16.54], [-1.21, 0.88, 16.54], [-2.46, 2.64, 16.53], [-1.17, 3.52, 18.06], [-3.74, 1.75, 18.07], [-4.92, 5.26, 18.16], [-1.37, 0.93, 19.54], [-3.54, 4.35, 19.55], [-2.45, 2.64, 19.45], [-8.42, 4.35, 7.52], [-6.36, 0.93, 7.53], [-7.39, 2.64, 7.38], [-6.13, 3.54, 8.9], [-8.64, 1.74, 8.91], [-0.0, 0.0, 8.84], [-6.14, 0.86, 10.43], [-8.64, 4.42, 10.43], [-7.38, 2.64, 10.43], [-8.63, 1.77, 11.96], [-6.14, 3.51, 11.96], [-7.38, 5.28, 11.96], [-6.14, 0.88, 13.48], [-8.63, 4.4, 13.48], [0.0, 2.64, 13.48], [-6.14, 3.51, 15.0], [-8.63, 1.77, 15.0], [-7.38, 0.0, 15.01], [-8.63, 4.41, 16.54], [-6.13, 0.87, 16.55], [-7.38, 2.64, 16.52], [-6.12, 3.5, 18.06], [-8.65, 1.78, 18.06], [-9.85, 0.02, 18.15], [-6.33, 0.88, 19.52], [-8.45, 4.39, 19.5], [-7.38, 2.64, 19.51], [-9.6, 4.54, 33.02], [-2.22, 3.22, 33.02], [-2.22, 0.58, 33.02], [-9.6, 1.9, 33.02], [-1.29, 2.07, 30.78], [-8.68, 3.39, 30.78], [-8.68, 0.75, 30.78], [-1.29, 4.71, 30.78], [-7.76, 2.23, 28.54], [-0.37, 0.91, 28.54], [-0.37, 3.55, 28.54], [-7.76, 4.87, 28.54], [-9.26, 4.98, 26.33], [-1.9, 3.66, 26.31], [-1.89, 1.03, 26.34], [-9.29, 2.34, 26.3], [-0.95, 2.47, 24.03], [-8.33, 3.79, 24.08], [-8.33, 1.17, 24.07], [-0.93, 5.11, 24.14], [-2.44, -0.03, 21.99], [-9.86, 1.23, 21.77], [-9.9, 3.9, 21.88], [-2.5, 2.62, 21.81], [-4.68, 1.9, 33.02], [-7.14, 0.58, 33.02], [-7.14, 3.22, 33.02], [-4.68, 4.54, 33.02], [-6.22, 4.71, 30.78], [-3.76, 0.75, 30.78], [-3.76, 3.39, 30.78], [-6.22, 2.07, 30.78], [-2.83, 4.87, 28.54], [-5.29, 3.55, 28.54], [-5.29, 0.91, 28.54], [-2.83, 2.23, 28.54], [-4.37, 2.36, 26.32], [-6.82, 1.04, 26.31], [-6.81, 3.67, 26.31], [-4.35, 5.0, 26.31], [-5.87, 5.12, 24.08], [-3.41, 1.16, 24.12], [-3.44, 3.79, 24.05], [-5.89, 2.48, 24.05], [-7.39, 2.63, 21.71], [-4.96, 3.99, 21.75], [-4.85, 1.33, 21.87], [-7.4, -0.01, 21.85]], "largest_force_eV_per_A": 0.044}, "run_times": ["structure search with the learned potential PET-MAD and D3 (102 atoms): 118 s on 16 vCPUs (AMD EPYC).", "r²SCAN+rVV10 relaxation of a slab in our DFT code, 3 runs (48 to 102 atoms): 62 to 3,404 s each on 16 vCPUs (AMD EPYC, Intel Xeon).", "r²SCAN+rVV10 single point of a slab in our DFT code (102 atoms): 687 s on 60 vCPUs (Intel Xeon).", "r²SCAN+rVV10 single point of a slab in our DFT code, 2 runs (48 to 54 atoms): 46 to 113 s each on 16 vCPUs (AMD EPYC, Intel Xeon)."]}